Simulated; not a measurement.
{"formula": "MnTiO3", "space_group": "P-1", "property": "relaxed structure and formation energy", "method": {"name": "r²SCAN+U (U = 1.7 eV on Mn and 1.4 eV on Ti)", "program": "dft", "known_error": "On oxides and halides with a U in our tests, it missed measured formation enthalpies by 0.03 eV per atom and volumes by 1% on average. Its competing phases and elements may have used any of our builds. Put on one zero, their energies agreed within 0.13 meV per atom in nine of ten, but about one magnetic run in fifty ended in another state."}, "notes": ["A learned potential took the relaxation's first steps, and DFT finished it. No distortion of lower symmetry was looked for, except any that an order of spins or orbitals brings, so the crystal may be unstable against one.", "The hull is built from a list of measured and predicted phases of these elements, in the same method. Most of those were relaxed by a learned potential and then loosely by DFT, which in a few left the potential's cell as it was.", "The energies of the metals with a U, and of O₂, F₂ and Cl₂, each have a shift that is fitted to measured formation enthalpies.", "A label such as O1 counts that element's sites, in the structure's order.", "The formation energy is relative to Mn's fitted energy, Ti's fitted energy and O₂'s fitted energy.", "Its gap is called direct or indirect in the zone of the magnetic cell, which is twice as large as the crystal's primitive cell and folds its bands.", "In our tests on oxides of divalent Mn or Ni, the gap in r²SCAN with a U was mostly too narrow, by up to 1.8 eV.", "r²SCAN+U can choose the wrong magnetic order, or give one to a crystal that really has none."], "caution": "Some of these results are doubtful; see the notes after them.", "values": {"formation_energy_eV_per_atom": -2.779, "energy_above_hull_meV_per_atom": 61, "band_gap_eV": 2.15, "gap_is_direct": false, "least_direct_gap_eV": 2.18, "density_g_per_cm3": 4.47, "volume_Å3_per_atom": 11.2, "magnetic_order": "antiferromagnetic", "kind_of_order_is_decided_in_this_method": true, "net_moment_μB_per_formula_unit": 0.0, "dimensions_of_bonding": 3, "is_polar": false, "nearest_neighbours_Å": {"Ti–O": 1.84, "Mn–O": 2.07}, "neighbours": {"Mn": "6 O at 2.07 to 2.35 Å [MnO₆ octahedron, uneven bonds, angles 71 to 106°]", "Ti": "6 O at 1.84 to 2.16 Å [TiO₆ octahedron, uneven bonds, angles 78 to 105°]", "O1": "2 Ti at 1.90 Å and 1 Mn at 2.08 Å", "O2": "3 Ti (1 at 2.01 and 2 at 2.16 Å) and 2 Mn at 2.30 and 2.35 Å", "O3": "1 Ti at 1.84 Å and 3 Mn (2 at 2.07 and 1 at 2.30 Å)"}, "shortest_distances_of_other_pairs_Å": {"Mn–Ti": 2.92, "Mn–Mn": 3.03, "Ti–Ti": 3.03}, "lowest_mixture_of_other_formulas": [{"formula": "MnTi2O5", "space_group": "Cmcm", "share_of_atoms": 0.533, "formation_energy_eV_per_atom": -2.997, "structure_is_by_analogy": true}, {"formula": "Mn2TiO4", "space_group": "P4_322", "share_of_atoms": 0.467, "formation_energy_eV_per_atom": -2.591, "structure_is_from": "the Materials Project"}], "energy_above_that_mixture_meV_per_atom": 29}, "measured": ["Measured on MnTiO3 (pyrophanite, R-3): density 4.54 g/cm³.", "Measured on MnTiO3 (hexagonal, R-3): formation enthalpy -1359 kJ/mol (298 K).", "Measured on MnTiO3 (R-3): formation enthalpy -1358.5 kJ/mol, or -2.8161 eV/atom (298 K).", "Measured on MnTiO3 (pyrophanite, R-3): formation enthalpy -1358.6 kJ/mol (298.15 K).", "Measured on TiMnO3 (R-3): volume 10.89 Å³/atom (diffraction)."], "structure": {"cell": {"a": 3.028, "b": 6.004, "c": 6.659, "alpha": 106.6, "beta": 90.33, "gamma": 104.31}, "sites": [["Mn", "2i", 0.1348, 0.2798, 0.3271], ["Ti", "2i", 0.3533, 0.7069, 0.1827], ["O", "2i", 0.0479, 0.0923, 0.8083], ["O", "2i", 0.282, 0.5692, 0.8673], ["O", "2i", 0.3491, 0.693, 0.4552]], "relaxed_in": "r²SCAN+U (U = 1.7 eV on Mn and 1.4 eV on Ti)", "before_relaxation": {"source": "a calculated one from the Alexandria database", "space_group": "P-1", "cell": {"a": 3.131, "b": 6.009, "c": 6.64, "alpha": 106.34, "beta": 90.16, "gamma": 101.54}, "sites": [["Mn", "2i", 0.1325, 0.2836, 0.3247], ["Ti", "2i", 0.4452, 0.7142, 0.1851], ["O", "2i", 0.0132, 0.0937, 0.8049], ["O", "2i", 0.3254, 0.5852, 0.8706], ["O", "2i", 0.3536, 0.6936, 0.4554]]}}, "notes_on_the_results": {"notes": ["Through its 6 O, Mn shares a face with 1 Ti, edges with 4 Mn, and corners with 8 Ti. Through its 6 O, Ti shares a face with 1 Mn, edges with 4 Ti, and corners with 8 Mn.", "The crystal lies 61 meV per atom above another structure of this formula, a measured one (COD 9007384) in space group R-3. That structure has a formation energy of −2.840 eV per atom and 10.9 Å³ per atom, and is listed with 10 atoms in its primitive cell. On its own mesh of k-points, that structure's gap is 2.7 eV in r²SCAN+U (a full calculation may find another magnetic order, and a gap that differs by about 1 eV).", "Occupations of the d shells' natural orbitals, out of 1 for each spin, with U = 1.7 eV on Mn and 1.4 eV on Ti: Mn, majority 0.99 × 3, 0.98 × 2 and minority 0.10, 0.09, 0.04, 0.03 × 2; Ti, 0.30, 0.28, 0.20, 0.18, 0.15 in both spins."]}, "run_times": {"relaxation_and_ground_state": ["The learned potential PET-OMat, first guess at the structure, which DFT may not use (10 atoms): 9 s on 4 vCPUs (Intel Xeon).", "r²SCAN+U single point, 6 runs (10 atoms, spin-polarised): from 13 s (84 k-points) to 29 s (96 k-points, light settings) on 4 vCPUs (Intel Xeon), summing to 1.9 min.", "r²SCAN+U single point, 11 runs (20 atoms, spin-polarised): from 6 s (48 k-points, light settings) to 41 s (180 k-points) on 16 vCPUs (Intel Xeon), summing to 1.9 min.", "r²SCAN+U relaxation, 4 runs (spin-polarised): from 10 s (10 atoms, 360 k-points, 2 steps) to 32 s (20 atoms, 48 k-points, 7 steps) on 16 vCPUs, summing to 78 s.", "r²SCAN+U single point with band energies, 3 runs (20 atoms, 180 k-points, spin-polarised): from 29 s (bands at 52 k-points) to 56 s (bands at 181 k-points) on 16 vCPUs (Intel Xeon), summing to 1.9 min.", "Together these used 91 vCPU-minutes."]}}